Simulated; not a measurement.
{"formula": "NaPd2S3", "space_group": "P-3m1", "property": "refractive index and optical absorption", "method": {"name": "r²SCAN by independent particles, moved to HSE06's gap, without excitons, local fields, phonons or spin–orbit coupling", "program": "dft", "known_error": "In our tests on 54 crystals with direct gaps over 1.2 eV, it missed the refractive index measured below the gap by 3% on average, while Abbe numbers were about a quarter too high, and absorption near the edge was often only half the measured."}, "notes": ["The onsets share the error of HSE06's gap. In our tests on nine compounds of Pd, Pt or Ir without moments, none an oxide, fluoride or chloride, HSE06 missed the measured gap by 0.3 eV on average, either way."], "caution": "Some of these results are doubtful; see the notes after them.", "values": {"refractive_index_at_long_wavelengths": 3.21, "electronic_permittivity": 10.3, "refractive_index_at_589_nm": 3.12, "refractive_index_at_589_nm_by_polarisation": {"across c": 3.22, "along c": 3.0}, "birefringence_at_long_wavelengths": 0.815, "birefringence_at_589_nm": 0.219, "abbe_number": null, "onset_of_direct_absorption_at_1_per_μm_eV": 1.55, "onset_above_band_gap_eV": 0.16, "onset_of_direct_absorption_at_10_per_μm_eV": 1.64, "direct_absorption_at_589_nm_per_μm": 22, "efficiency_of_an_ideal_solar_cell_0.5_μm_thick_by_direct_absorption_percent": 27.2}, "structure": {"cell": {"a": 7, "c": 5.774}, "sites": [["Na", "2d", "1/3", "2/3", 0.4124], ["Pd", "1a", 0, 0, 0], ["Pd", "3e", 0.5, 0, 0], ["S", "6i", 0.1703, 0.8297, 0.7896]], "relaxed_in": "r²SCAN", "starting_structure": "a calculated one, made by putting other elements into a structure from the Materials Project or the Crystallography Open Database and relaxing it with the learned potential PET-OMat"}, "ground_state": {"method": "r²SCAN", "program": "dft", "energy_above_hull_meV_per_atom": 25, "magnetic_order": "none"}, "notes_on_the_results": {"notes": ["Every transition is moved up by 0.56 eV, which makes the least direct gap 1.55 eV, as in HSE06. The band gap in HSE06 is 1.39 eV, and without phonons nothing is absorbed between the two.", "The transition across r²SCAN's least direct gap, at L, is weak: its Kane energy 2|p|²/m is 0.28 eV, as a mean over polarisations (0.42 across c and 0.00 along c). The first transition at that point whose mean Kane energy is 1 eV or more lies 0.46 eV higher. But absorption is strong just above that gap, so the transition across the least direct gap doesn't describe the edge.", "The polarisations' onsets lie close together: their spread, from where one reaches 1 per μm to where all do, is 0.06 eV.", "Up to 9 eV, the mean ε₂, smoothed by 0.1 eV, has peaks of 9.5 at 1.9 eV, 15 at 3.3 eV and 5.7 at 6.1 eV.", "Light of 589 nm lies above the direct gap, so the index there is the real part of a complex one, which we haven't tested and which can change fast with the wavelength. The mean index rises by 0.6479 from 656 to 486 nm, for an Abbe number of 3.3, which doesn't count, since the crystal absorbs at or near those wavelengths.", "Sunlight (AM1.5G) offers 33.3 mA/cm² above the band gap of 1.39 eV, of which a film 500 nm thick on a mirror, with no reflection at its front, absorbs 27.1 by direct transitions. With only the radiative loss of a perfect absorber with that gap, a film's efficiency would be 27.2%.", "The remaining notes are on the crystal's structure and ground state.", "At its size, the gap in r²SCAN is typically 20 to 40% too narrow, by our tests, and can be under half the real one."]}, "run_times": {"this_property": ["HSE06 single point with band energies (12 atoms, 80 k-points, bands at 7 k-points): 20 s on 16 vCPUs (AMD EPYC).", "r²SCAN single point with independent-particle optics (12 atoms, 80 k-points, 131 bands, k·p interpolation between the k-points): 81 s on 4 vCPUs (Intel Xeon).", "r²SCAN single point with independent-particle optics (12 atoms, 80 k-points, 1 k-point for the optics, 38 empty bands): 18 s on 4 vCPUs (Intel Xeon).", "Together these used 12 vCPU-minutes."]}}